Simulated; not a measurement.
{"film": "amorphous In–Ga–Zn oxide (In:Ga:Zn = 1:1:4)", "defect": "an oxygen vacancy", "method": "Plane-wave PAW DFT in VASP 6.6.1, with the potentials In_d, Ga_d_GW, Zn, O and H, at 450 eV, in a periodic amorphous cell of about 72 metal atoms, made self-consistent at the one k-point (¼, ¼, ¼). Each run begins with a rough one in PBEsol, which in a charged cell gives a BRMIX warning, as it starts from neutral atoms. Every run is a single point at a structure that r²SCAN relaxed in our DFT code, in a cell that a learned potential had quenched. A defect's structure is a minimum from a search about one site. It needn't be the lowest there, nor its charge the stable one. The cell has one defect for about 100 O, and a uniform background cancels any charge. Its O are matched to the perfect film's by the least movement, which also names any vacant site, and a distance from the defect is from the nearest of that site and its H. r²SCAN and LAK are meta-GGAs, and HSE06 is a screened hybrid. A quadrupole coupling, as NMR sees it, is C_Q = eQV_zz/h, where V_zz is the largest principal value in size of the electric field gradient at the nucleus, with the atoms at rest and no spin. η is that tensor's asymmetry, from 0 to 1, and near 1 the sign of C_Q means little. Q is 2.85783 for ²H, −25.58 for ¹⁷O, 772 for ¹¹⁵In, 107 for ⁷¹Ga and 122 for ⁶⁷Zn, in mb (Pyykkö, Mol. Phys. 116, 1328, 2018), the last good to 8%. The cores are frozen, so their polarisation is left out. The atoms described are any H, any hydroxyl's O, the nearest metal to any H on metal and, where electrons are trapped, the nearby metal or pair of metals whose spheres gain most s electrons in r²SCAN. Beside an H, those must also match the metals that hold the electrons in our DFT code. If that leaves no O or no metal, the most changed one is added, which is that within 4 Å whose 1s level the defect moves most, up or down. In, Ga and Zn count as bonded to O within 2.65, 2.35 and 2.5 Å, and to H within 2.45, 2.2 and 2.25, and H to O within 1.3.", "film's_making": "The film is modelled by 6 cubic, periodic and stoichiometric cells of 156 atoms, with no surface and no hydrogen of their own. A learned potential cooled each from a melt, at 10 K/ps from 1,900 to 700 K, at no pressure. 2 more of this film's cells were dropped for beginning to crystallise. r²SCAN relaxed the cells to zero pressure, though a cube keeps a shear stress of about 1 GPa, and aged them: it put a vacancy (neutral, and +2) or a proton at each O, or a hydride beside each metal atom, relaxed, undid that and relaxed again, and kept any form that was over 0.04 eV lower with no O–O or metal–metal bond. A wider search can still find lower ones. A sputtered or ALD film isn't made so, and its structure may differ.", "known_errors": "Against PySCF's r²SCAN with all electrons in 11 small molecules, the gradients at In, Ga and Zn were on average 10 to 12% too small with the usual potentials, and 2 to 4% with semicore ones, which free the next s and p shells. With either they were about 4% too small at O, and 3% too large at H. In four cells of amorphous InGaZnO₄, semicore potentials raised In's by 10%, Ga's by 9% and Zn's by 4%. No value here is corrected for that. In five defects' cells with the usual potentials, a cutoff of 600 eV or four k-points moved an element's in r²SCAN by under 1% on average. No larger cell was tried, and no second code has repeated a film.", "lab_check": "Against seven measured couplings of Zn, Ga and O in crystalline oxides and hydroxides, r²SCAN's median miss was 20%, which misses our bar of 15%, LAK's 20% and HSE06's 18%. r²SCAN's were 20 to 26% too small at three Ga, 43% at the one Zn, and up to 17% too large at three O. With semicore potentials, which we tried afterwards, its median miss was 18%. We found none at In or H, or in a film.", "series": "Quadrupole couplings: oxygen vacancies in amorphous In–Ga–Zn oxide (In:Ga:Zn = 1:1:4)", "cell": {"name": "cell 1, site 80", "atoms_with_no_defect": "In12 Ga12 Zn48 O84", "side_Å": 12.49, "film's_density_g/cm³": 5.7}, "charge": "+2", "metals_about_the_vacant_site_in_the_perfect_film": "InGaZn", "atoms_within_4_Å_of_the_defect_or_described_below,_by_their_numbers_in_this_cell,_xyz_in_Å": "the vacant site: 0.00 0.00 0.00; O 81: -0.06 -1.10 -1.35; Ga 22: 0.43 -1.83 0.23; In 7: -0.76 0.90 1.77; O 100: -0.32 -1.19 1.80; Zn 48: 0.96 0.48 -2.00; O 109: 1.51 1.57 1.34; O 79: 2.25 -1.59 0.45; O 121: 1.36 2.30 -1.41; O 139: -2.75 0.05 1.51; O 85: -1.35 2.73 0.93; Zn 59: 2.79 -0.11 1.66; Zn 52: -0.32 3.16 -0.75; Ga 13: 2.58 2.45 -0.01; O 142: -0.22 0.47 -3.54; O 134: -1.83 2.61 -1.82; O 136: 2.70 -0.18 -2.49; Zn 35: 2.93 -1.80 -1.38; O 97: 0.47 -3.70 0.30; O 133: -3.26 -1.53 -1.12; In 3: -0.52 -1.67 -3.34; Ga 15: -3.90 -0.22 0.03; Ga 16: -1.68 1.52 -3.26; O 89: 1.95 -0.27 3.48", "about_this_form": ["The film doesn't go back once this defect is undone, so its changes include a lasting rearrangement."], "nuclei": [{"nucleus": "¹⁷O of atom 97", "is": "the most changed O within 4 Å", "neighbours_(and_how_many_O_each_metal_has)": "Ga at 1.87 Å (4 O), Zn at 1.95 Å (4 O), Zn at 2.03 Å (5 O), Zn at 2.20 Å (5 O)", "from_the_defect_Å": 3.74, "in_the_perfect_film": "Zn at 1.92 Å (4 O), Ga at 1.96 Å (5 O), Zn at 1.96 Å (5 O), Zn at 2.24 Å (5 O)", "moved_from_there_Å": 0.26, "in_the_perfect_film_in_r²SCAN": {"C_Q_MHz": 1.69, "η": 0.56}, "C_Q_MHz": {"r²SCAN": 0.97, "LAK": 0.94, "HSE06": 1.02}, "η": {"r²SCAN": 0.75, "LAK": 0.64, "HSE06": 0.84}}, {"nucleus": "¹¹⁵In of atom 7", "is": "the most changed metal within 4 Å", "neighbours": "O at 2.08, 2.10, 2.14, 2.18 and 2.41 Å; nearest metal Zn at 3.23 Å", "from_the_defect_Å": 2.12, "in_the_perfect_film": "O at 2.06, 2.11, 2.12, 2.15 and 2.29 Å; nearest metal Ga at 3.15 Å", "moved_from_there_Å": 0.25, "in_the_perfect_film_in_r²SCAN": {"C_Q_MHz": -206, "η": 0.73}, "C_Q_MHz": {"r²SCAN": -187, "LAK": -185, "HSE06": -197}, "η": {"r²SCAN": 0.65, "LAK": 0.66, "HSE06": 0.65}}], "other_atoms_within_4_Å": {"columns": "the atom (and its neighbours), its distance from the defect in Å, C_Q in MHz in the perfect film in r²SCAN, the same here in r²SCAN, LAK and HSE06, and η here in r²SCAN", "rows": ["O 81 (InGaZn, was InGaZn2) 1.74 2.56 4.81 4.50 4.99 0.66", "Ga 22 (4 O, was 5 O) 1.90 21.6 -11.1 -11.0 -11.5 0.40", "O 100 (In2Ga, was In3Ga) 2.18 -1.81 4.18 3.95 4.37 0.12", "Zn 48 (4 O) 2.27 16.6 17.3 17.7 17.6 0.60", "O 109 (InGaZn2, was GaZn2) 2.56 5.22 3.76 3.56 3.91 0.30", "O 79 (GaZn3, was InGaZn2) 2.79 1.64 2.08 1.93 2.22 0.48", "O 121 (GaZn3) 3.02 2.43 2.09 1.96 2.18 0.49", "O 139 (In2Ga) 3.14 3.84 5.08 4.69 5.39 0.28", "O 85 (InZn3) 3.18 -1.81 -2.73 -2.62 -2.89 0.49", "Zn 59 (4 O) 3.25 14.7 16.5 17.0 16.8 0.69", "Zn 52 (4 O) 3.26 10.4 10.9 11.2 11.1 0.97", "Ga 13 (4 O) 3.56 -13.5 16.6 16.8 17.4 0.97", "O 142 (InGaZn) 3.58 3.84 -2.91 -2.75 -3.06 0.90", "O 134 (GaZn3) 3.67 -2.26 -2.37 -2.22 -2.54 0.96", "O 136 (Zn4) 3.67 2.62 1.33 1.28 1.35 0.80", "Zn 35 (4 O) 3.70 -24.7 23.5 24.1 24.0 0.47", "O 133 (InGaZn) 3.77 5.23 5.57 5.18 5.79 0.63", "In 3 (5 O) 3.77 327 199 195 211 0.41", "Ga 15 (4 O) 3.91 7.4 -9.7 -9.7 -10.4 0.81", "Ga 16 (4 O) 3.97 12.9 -14.4 -14.4 -15.0 0.80", "O 89 (InZn3) 3.99 2.63 3.10 2.93 3.20 0.26"]}, "run_times": ["r²SCAN ground state, with core levels and field gradients, in VASP, 2 runs (155 to 156 atoms): 695 to 739 s each on 16 vCPUs (AMD EPYC, Intel Xeon).", "LAK ground state, with core levels and field gradients, in VASP (155 atoms): 616 s on 16 vCPUs (Intel Xeon).", "HSE06 ground state, with core levels and field gradients, in VASP (155 atoms): 3,050 s on 16 vCPUs (Intel Xeon)."]}